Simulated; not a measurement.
{"formula": "ZrFe4Ni", "space_group": "F-43m", "property": "plasma frequency and Fermi velocity", "method": {"name": "r²SCAN", "program": "The DFT code and BoltzTraP2 26.3.1", "known_error": "In our tests on 28 metals, its plasma frequencies missed the measured ones by 13% in the median and were mostly too high, most of all in the magnets Fe and FeSn, at 1.7 and 2.6 times the measured."}, "notes": ["BoltzTraP2 interpolated the bands from 104 irreducible k-points. The sums over the Fermi surface are at 300 K, without spin–orbit coupling. The plasma frequency is Drude's, unscreened. All electrons are taken to have one mean free path λ, which isn't calculated. Correlations that make electrons heavier are left out.", "These are the figures of the magnetic order that is given, and can change much with that order.", "The remaining notes are on the crystal's structure and ground state.", "r²SCAN puts the magnetic metals Cr, Fe and Co too low in energy beside many of their compounds, so one that has been made can seem unstable, most of all where that element is among its competing phases.", "r²SCAN can give a metal moments that are too large, or that the real one lacks, and can choose the wrong order."], "values": {"plasma_frequency_eV": 3.07, "rms_fermi_velocity_1e5_m_per_s": 2.04, "resistivity_times_mean_free_path_1e-16_ohm_m2": 15.0, "spin_polarisation_of_current_percent": 42}, "structure": {"cell": {"a": 6.834}, "sites": [["Zr", "4a", 0, 0, 0], ["Fe", "16e", 0.6247, 0.6247, 0.6247], ["Ni", "4c", 0.25, 0.25, 0.25]], "relaxed_in": "r²SCAN", "starting_structure": "a calculated one from the Alexandria database"}, "ground_state": {"method": "r²SCAN", "program": "dft", "energy_above_hull_meV_per_atom": 142, "magnetic_order": "ferrimagnetic"}, "notes_on_the_results": {"notes": ["The mean plasma frequency is 2.59 eV for the majority spin and 1.65 eV for the minority spin, which add in squares. In these sums the two spins have 0.11 and 1.04 states per eV and atom, with root-mean-square velocities of 5.58 and 1.15 × 10⁵ m/s. With one relaxation time, the current's spin polarisation is 42%, in favour of the majority spin."]}, "run_times": {"this_property": ["r²SCAN single point with band energies, 2 runs (6 atoms, 10×10×10 k-mesh, spin-polarised): 27 s (bands at 45 k-points) and 31 s (bands at 104 k-points) on 4 vCPUs (Intel Xeon).", "r²SCAN single point with band energies (6 atoms, 10×10×10 k-mesh, bands at 320 k-points, spin-polarised): 16 s on 16 vCPUs (AMD EPYC).", "BoltzTraP2, band interpolation and Boltzmann transport, 2 runs (6 atoms, 12 bands): 9 s (104 irreducible k-points) and 10 s (45 irreducible k-points) on 4 vCPUs (AMD EPYC).", "Together these used 9.4 vCPU-minutes."]}}